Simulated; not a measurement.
{"formula": "V2Rh3In", "space_group": "P4/mmm", "property": "magnetic ordering temperature, exchange couplings and magnons", "method": {"name": "r²SCAN linear response, with a classical Monte Carlo", "program": "The DFT code and UppASD 6.0.2"}, "notes": ["The spins are turned slightly, with all the electrons free to relax, and the energy is mapped on E = −Σ J e·e over pairs of unit vectors, so a positive J favours parallel spins.", "The model leaves out anisotropy, which can hold a collinear order against a small gain.", "The Curie–Weiss temperature is much rougher than an ordering temperature, and can have the wrong sign where couplings compete.", "A coupling's neighbours are the number of such pairs that an atom of its first site has, on average.", "The remaining notes are on the crystal's structure and ground state.", "r²SCAN can give a metal moments that are too large, or that the real one lacks, and can choose the wrong order."], "caution": "Some of these results are doubtful; see the notes after them.", "values": {"neel_temperature_K": null, "mean_field_temperature_K": null, "curie_weiss_temperature_K": 260, "model_keeps_the_order": false, "magnon_bandwidth_meV": null, "mean_spins_with_what_they_induce_μB": {"V": 1.15}, "chief_couplings": [{"pair": "V–V", "distance_Å": 2.86, "neighbours": 4, "spins": "parallel", "J_meV": 25.1}, {"pair": "V–V", "distance_Å": 3.47, "neighbours": 1, "spins": "opposed", "J_meV": -7.1}, {"pair": "V–V", "distance_Å": 4.04, "neighbours": 4, "spins": "parallel", "J_meV": -2.1}, {"pair": "V–V", "distance_Å": 5.33, "neighbours": 4, "spins": "opposed", "J_meV": 1.6}, {"pair": "V–V", "distance_Å": 5.72, "neighbours": 4, "spins": "parallel", "J_meV": -4.8}, {"pair": "V–V", "distance_Å": 7.25, "neighbours": 1, "spins": "opposed", "J_meV": -2.5}, {"pair": "V–V", "distance_Å": 8.57, "neighbours": 4, "spins": "parallel", "J_meV": -2.3}, {"pair": "V–V", "distance_Å": 9.67, "neighbours": 16, "spins": "opposed", "J_meV": -0.42}]}, "structure": {"cell": {"a": 2.858, "c": 10.728}, "sites": [["V", "2g", 0, 0, 0.1619], ["Rh", "1c", 0.5, 0.5, 0], ["Rh", "2h", 0.5, 0.5, 0.3121], ["In", "1b", 0, 0, 0.5]], "relaxed_in": "r²SCAN", "starting_structure": "a calculated one from the Alexandria database"}, "ground_state": {"method": "r²SCAN", "program": "dft", "energy_above_hull_meV_per_atom": 38, "magnetic_order": "antiferromagnetic", "kind_of_order_is_decided_in_this_method": false}, "notes_on_the_results": {"notes": ["In this calculation it is a metal.", "All of one atom's couplings add up to: V +76.9 meV. In such a sum each counts as positive where it favours this order. The model fades them out between 12 and 24 Å, and each sum is of the faded ones, though the chief couplings are given whole. In the model, parallel spins lie 4.8 meV per spin above this order, with the structure held.", "Cooled in UppASD, the model ends in a spiral or canted state, 0.15 meV per spin below this order. That gain is 0.4% of the cooled state's energy. In that state the V–V pairs at 2.86 Å that are parallel in this order have a mean cosine of +0.94, and the V–V pairs at 8.57 Å that are parallel in this order have a mean cosine of +0.50.", "In a classical Monte Carlo (UppASD) the cooled state orders at 98 K, against 298 K in mean field. Since that state isn't the collinear order that was calculated, neither of its temperatures is given as a value. Couplings from small turns may not hold so far from the calculated order, so they suggest only that turning some spins would lower it. Moments this small change their size as they turn, which the model leaves out, so the temperatures may be wrong by a factor of two or more.", "The response is on a k-mesh of 972 points, with a smearing of 0.1 eV.", "A metal's distant couplings converge slowly. In our test on 142 metals of up to 16 atoms, by the force theorem, a k-mesh 1.5 times as fine, with the couplings faded out by 36 Å, changed the mean-field temperature by a median 1%. It changed those stiffnesses and magnon speeds that we would give as values by a median 3%, and one in ten by over 14%, and it reversed the order's stability against small turns in 9 of the metals.", "The remaining notes are on the crystal's structure and ground state.", "The magnetic order is undecided, since the lowest states are too close to rank with confidence."]}, "run_times": {"this_property": ["r²SCAN single point (6 atoms, 196 k-points, spin-polarised, light settings): 10 s on 4 vCPUs (AMD EPYC).", "r²SCAN single point with exchange couplings (6 atoms, 972 k-points, spin-polarised): 20 min on 8 vCPUs (Intel Xeon).", "UppASD, classical Heisenberg Monte Carlo temperature scan with the model's ground state (2 spins and 1,324 couplings per cell, supercells of some thousands of spins): 7.2 min on 4 vCPUs (AMD EPYC).", "Together these used 3.2 vCPU-hours."]}}